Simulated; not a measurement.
{"formula": "Ti5MoCo4", "space_group": "P4/mmm", "property": "magnetic ground state among collinear orders", "method": {"name": "r²SCAN", "program": "dft", "known_error": "On metals of V to Ni other than oxides and halides in our tests, it told rightly whether a magnet has a net moment or is an antiferromagnet in 82 of 96, made strong magnets' net moments 14% too large on average, and gave moments to 13 of 22 that have no magnetic order. Its competing phases and elements may have used any of our builds. Put on one zero, their energies agreed within 0.13 meV per atom in nine of ten, but about one magnetic run in fifty ended in another state."}, "notes": ["The moments are spins alone, and a site's is that within a sphere whose radius is about 0.4 of its atom's shortest bond.", "A label such as Ti1 counts that element's sites, in the structure's order.", "The polarisation is averaged over about 0.1 eV.", "Moments that are too large can reverse the polarisation's sign, as they do in iron.", "r²SCAN puts the magnetic metals Cr, Fe and Co too low in energy beside many of their compounds, so one that has been made can seem unstable, most of all where that element is among its competing phases.", "In our tests r²SCAN made most magnetic metals' net moments too large, a few by over half. A weak moment can be several times too large, and even a large one may not be real."], "caution": "Some of these results are doubtful; see the notes after them.", "values": {"magnetic_order": "ferromagnetic", "kind_of_order_is_decided_in_this_method": false, "net_moment_μB_per_formula_unit": 3.0, "magnetisation_T": 0.25, "site_moments_μB": {"Ti1": -0.32, "Ti2": -0.34, "Ti3": -0.18, "Co1": 1.45, "Co2": 1.3}, "spin_polarisation_at_fermi_level_percent": 30, "list_of_orders": [{"order": "parallel spins", "energy_meV_per_magnetic_atom": 0}, {"order": "spins opposed in none of the Co1–Co2 pairs at 2.93 Å, none of the Co1–Co1 pairs at 2.96 Å and all of the Co2–Co2 pairs at 6.28 Å", "energy_meV_per_magnetic_atom": 1.1}, {"order": "spins opposed in half of the Co1–Co2 pairs at 2.93 Å, none of the Co1–Co1 pairs at 2.96 Å and all of the Co2–Co2 pairs at 6.28 Å", "energy_meV_per_magnetic_atom": 18.7}, {"order": "spins opposed in all of the Co1–Co2 pairs at 2.93 Å, none of the Co1–Co1 pairs at 2.96 Å and all of the Co2–Co2 pairs at 6.28 Å", "energy_meV_per_magnetic_atom": 37}]}, "structure": {"cell": {"a": 3.027, "c": 15.102}, "sites": [["Ti", "1a", 0, 0, 0], ["Ti", "2g", 0, 0, 0.1964], ["Ti", "2g", 0, 0, 0.3943], ["Mo", "1d", 0.5, 0.5, 0.5], ["Co", "2h", 0.5, 0.5, 0.098], ["Co", "2h", 0.5, 0.5, 0.2921]], "relaxed_in": "r²SCAN", "starting_structure": "a calculated one from the Alexandria database"}, "ground_state": {"method": "r²SCAN", "program": "dft", "energy_above_hull_meV_per_atom": 25}, "notes_on_the_results": {"notes": ["By their coarse meshes of k-points, the list's energies can be several meV off.", "The magnetic order is undecided, since the lowest states are too close to rank with confidence. One of them has opposed spins and no net moment, and the values are for another. The opposed moments on Ti are too small to count in the order's name, and over 0.5 μB they would make it ferrimagnetic.", "This is the lowest state found from 29 collinear starts. The list's distances and energies, per Co, are from rougher runs with fewer k-points, on the structure relaxed from parallel spins. With the two compared states relaxed and with the full k-points, the best other state lies within 0.1 meV per Co of it. The list leaves out further states, from +28 up."]}}